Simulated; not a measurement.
{"formula": "FeCr2S4", "space_group": "Fd-3m", "property": "sound speeds, the Debye temperature, and rough estimates of the thermal conductivity", "method": {"name": "Christoffel's equation for sound, starting from the crystal as relaxed in vdW-DF-cx", "program": "VASP 6.6.1", "run_in": "vdW-DF-cx", "by_quantity": ["Debye temperature, longitudinal speed of sound, transverse speed of sound: vdW-DF-cx, from the elastic constants"], "in_general": "The elastic constants, from strained cells in the ground state's own method, give the speeds and the Debye temperature. Cahill's model gives the conductivity of a glass, and Slack's formula a rough one for the crystal, with no scattering calculated and the anharmonicity guessed from Poisson's ratio. In our test on 51 measured crystals, with r²SCAN's elastic constants, Slack's was typically off by a factor of 2.6, either way. The ground state's own program gives the stresses. Our own scripts fit the elastic constants to them, and apply the published formulas.", "caveats": ["The ground state's runs didn't search the filling of the open d or f shell, so a state of lower energy, perhaps with a gap, may have been missed."]}, "values": {"longitudinal_sound_speed_of_a_polycrystal_in_km/s": 5.78, "shear_sound_speed_of_a_polycrystal_in_km/s": 3.06, "Debye_mean_of_the_sound_speeds_in_km/s": 3.42, "highest_sound_speed_in_any_direction_in_km/s": 5.81, "lowest_sound_speed_in_any_direction_in_km/s": 2.99, "acoustic_impedance_of_a_polycrystal_in_MRayl": 23.7, "Debye_temperature_from_the_elastic_constants_in_K": 399, "least_lattice_thermal_conductivity_at_300_K_by_Cahill's_model_in_W/(m_K)": 0.9, "lattice_thermal_conductivity_at_300_K_by_Slack's_formula_in_W/(m_K)": null}, "structure": {"origin_choice": 2, "cell": {"a": 9.77}, "sites": [["Fe", "8a", 0.125, 0.125, 0.125], ["Cr", "16d", 0.5, 0.5, 0.5], ["S", "32e", 0.2572, 0.2572, 0.2572]], "relaxed_in": "vdW-DF-cx", "starting_structure": "a measured one from the Crystallography Open Database"}, "notes_on_the_results": {"notes": ["Sound, from the elastic constants by VASP's vdW-DF-cx: in a polycrystal 5.78 km/s lengthwise and 3.06 in shear, from a bulk modulus of 85.7 GPa, a shear modulus of 38.4 GPa and a density of 4.10 g/cm³. Its acoustic impedance is 23.7 MRayl.", "The three waves' speeds in km/s are 5.72, 3.11 and 3.11 along a. Over all directions they range from 2.99 to 5.81.", "Debye temperature: 399 K, from a mean speed of 3.42 km/s, which is over the single crystal's directions and weights the slowest waves most.", "Cahill's model gives 0.90 W/(m K) at 300 K for the conductivity that its lattice would have as a glass, which is roughly the least that it could have.", "In vdW-DF-cx it is a metal, whose electrons carry and scatter heat, so Slack's estimate is left out."]}, "run_times": {"this_calculation": ["The learned potential PET-OMat, finite-difference Hessian to precondition DFT's relaxation, 3 runs (14 atoms): 8 to 9 s each on 4 vCPUs (AMD EPYC), summing to 26 s.", "VASP, vdW-DF-cx relaxation in a fixed cell for the elastic constants, 3 runs (14 atoms, 9×9×9 k-mesh, spin-polarised): from 6.7 min (2 steps) to 82 min (6 steps) on 16 vCPUs (AMD EPYC), summing to 2.7 h.", "Together these used 44 vCPU-hours."]}}